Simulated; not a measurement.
{"formula": "SnP2Se6", "space_group": "R3", "property": "Pockels effect", "method": {"name": "r²SCAN perturbation theory for χ⁽²⁾, the Raman tensors and the Born charges, and r²SCAN+rVV10 finite displacements for the vibrations at Γ, in a clamped cell at 0 K and at low optical frequency", "program": "The DFT code, with our own scripts for combining those by Veithen, Gonze and Ghosez's formula", "known_error": "In our tests on three crystals whose gaps in r²SCAN are under 1.5 eV, CdSe's r was 0.9 times the measured one, GaAs's 1.4 times, and CuCl's had the wrong sign."}, "notes": ["r is in Voigt's notation, with x along a and z along c. Symmetry gives the entries that aren't listed, and all change sign in the inverted crystal.", "Each largest value is over all polarisations of the light and directions of the field. The field's sense, which isn't given, is the one that makes r positive, and its parts' signs follow that.", "A field E changes the refractive index n by −n³rE/2.", "Where a cation has a lone pair, as Pb, Bi and Sn can, r²SCAN can greatly overstate the polar distortion, as it did in PbTiO₃ and Sn₂P₂S₆.", "The values leave out spin–orbit coupling."], "caution": "The crystal's structure or ground state is in some doubt; see the notes after the results.", "values": {"largest_r_pm_per_V": 4.7, "largest_n3r_pm_per_V": 72.0, "largest_n3r_over_the_permittivity_along_the_field_pm_per_V": 10.4, "of_the_largest_r": {"light_polarised": "along c", "field": "along c", "electrons_part_pm_per_V": 3.98, "ions_part_pm_per_V": 0.72, "clamped_permittivity_along_the_field": 6.92, "vibrations_that_give_most": [{"frequency_cm-1": 154, "part_pm_per_V": 0.61, "kinetic_energy": "99% on Se"}]}, "r_pm_per_V": {"r33": 4.7, "r22": -2.15, "r11": -0.24, "r51": 0.13, "r41": 0.11, "r13": 0.09}, "electrons_parts_pm_per_V": {"r33": 3.98, "r22": -2.37, "r11": -0.29, "r51": -0.14, "r41": 0.0, "r13": -0.09}, "ions_parts_pm_per_V": {"r33": 0.72, "r22": 0.22, "r11": 0.05, "r51": 0.26, "r41": 0.11, "r13": 0.18}, "refractive_indices_for_light_polarised": {"across c": 3.046, "along c": 2.483}}, "structure": {"cell": {"a": 6.359, "c": 20.079}, "sites": [["Sn", "3a", 0, 0, 0], ["P", "3a", 0, 0, 0.2758], ["P", "3a", 0, 0, 0.3876], ["Se", "9b", 0.0018, 0.6614, 0.5796], ["Se", "9b", 0.0036, 0.3362, 0.0852]], "relaxed_in": "r²SCAN+rVV10", "starting_structure": "a calculated one, made by putting other elements into a structure from the Materials Project or the Crystallography Open Database and relaxing it with the learned potential PET-OMat"}, "ground_state": {"method": "r²SCAN+rVV10", "program": "dft", "energy_above_hull_meV_per_atom": 0, "magnetic_order": "none"}, "notes_on_the_results": {"notes": ["The electrons' response keeps r²SCAN's own gap, which is about 1.1 eV on its k-mesh, though a mesh can miss the band edges. The cell is clamped, as above its acoustic resonances, so the part that a piezoelectric strain adds is left out.", "The product n³r is largest for about the same light and field as r.", "The ratio of n³r to the clamped permittivity along the field is largest for about the same light and field as r.", "The remaining notes are on the crystal's structure and ground state.", "At its size, the gap in r²SCAN+rVV10 is typically 20 to 40% too narrow, by our tests, and can be under half the real one."]}, "run_times": {"this_property": ["r²SCAN DFPT Raman tensors and χ⁽²⁾ with their ground state (9 atoms, 4×4×4 k-mesh, 6×6×6 k-mesh for the density and further k-points of its own for the field's response): 13 min on 16 vCPUs (AMD EPYC).", "r²SCAN+rVV10 finite-difference Γ-point phonons with their ground state (9 atoms, 100 k-points): 71 s on 16 vCPUs (AMD EPYC).", "r²SCAN DFPT permittivity and Born charges with their ground state (9 atoms, 100 k-points, further k-points of its own for the field's response): 49 s on 16 vCPUs (AMD EPYC).", "Together these used 4.0 vCPU-hours."]}}